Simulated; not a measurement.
{"what": "The passage of one Ti atom through monolayer 1H-WSe₂ with no defect, at 4% biaxial tension.", "series": ["Metals through monolayer 1H-WSe₂ with no defect, at 4% biaxial tension (the metal changes)", "Ti through monolayer 1H-WSe₂ with no defect, under biaxial tension (the strain changes)"], "method": "Plane-wave PAW DFT in our DFT code, with a smooth cutoff about 450 eV, Gaussian smearing of 0.01 eV, a dipole correction and a search for lower electronic states at each minimum and top. Structures, and every value that names no other method, are from r²SCAN+rVV10 on Γ alone, at its own lattice constant. The values of HSE06+rVV10, rev-vdW-DF2, RPBE are single points at those structures, and not their own minima or saddles. HSE06's rVV10 has our DFT code's own fitted damping. RPBE has no dispersion. Each value under energies includes the change that r²SCAN+rVV10 gave on a Γ-centred 3×3 k-mesh. The periodic cell is neutral, with one guest, and the sheet free-standing, with no substrate, metal film or field. Energies are static, with no zero-point or thermal terms, and with collinear spin and no spin–orbit coupling.", "search": "The learned potential PET-MAD-S 1.6 proposed the structures: it dropped the atom on up to ten spots of each face (or of one, where they're alike) and put it at 16 random places in the sheet, all within 2.6 Å of the cell's middle, and relaxed 7 ways through, of which 3 had their minima relaxed in DFT. The minima and tops given here were then relaxed in r²SCAN+rVV10, with every atom free and the cell fixed, the tops by a climbing elastic band. The atom was also dropped on any of the usual sites that those lacked in r²SCAN+rVV10 itself. The path is the lowest over all those hops, which may be joined through copies by symmetry. Hops that looked far lower than the highest weren't climbed. No search was made for a path on which one of the sheet's atoms goes on in the guest's place, so a lower route may exist. The landings and the path were chosen on the coarser k-mesh. In choosing the deepest minimum, one more within 0.15 eV of the lowest was also compared on the finer one.", "lab_check": "The barriers are unchecked, as we found no measured one for a metal's passage through a known opening. Against related measurements, mostly on supported sheets or bulk crystals, r²SCAN+rVV10 missed two of our marks. Taking a top under the free atom's energy plus 0.3 eV as passable, it gave 4 of 5 reported outcomes (3 of them inferred with DFT's help), but not the only one that was blocked, Au at bilayer silica. For K on graphene it gave a binding 46% (0.46 eV) stronger, and a height just over 7% lower, than those on graphite, against marks of 25% and 7%. It met our marks on 6 bond lengths in graphene's holes (1.2% off on average; 4 are EXAFS fits of N-doped carbon powders) and on adatoms' sites and magnetism (5 of 6 right, but not Co's site).", "known_errors": "The search can miss a lower path or minimum. A second one, with other random starts and twice the effort, moved 5 of 58 random cases' barriers by over 0.1 eV: one down by 0.4 eV (53%), and four up by 8 to 14%. Another learned potential led DFT to a barrier over 0.1 eV lower in 2 of 27 (by 4 to 5%), and to such a deeper minimum in 1 of 28 (by 7% of its binding). Cells about twice as large moved 10 barriers by 0.05 eV on average (1.5% of their mean, but 45% of the smallest), and their binding energies by up to 7%, though the cases that depend most on the k-mesh weren't among them. In 4 cases VASP, on the same structures, differed by up to 0.02 eV in the barrier (at most 8%) and up to 0.13 eV in the binding energy (29% of that one).", "definitions": "A minimum counts if the guest has pulled none of the sheet's atoms from its place, or else only where no other was found. A landing is the lowest such one that an atom dropped from that side relaxed into, which can lie within the sheet, or at which the proposed paths stopped at over 2.2 Å from the middle on that side, if the way from there has the same top. A barrier is the path's top over that landing, so it leaves out the energy to get away again afterwards. The binding energy is the free atom's and the empty sheet's, less that of the deepest minimum that counts, which needn't lie on the path. A height is over the sheet's middle plane, as that lies about the atom. The solid metal is hcp Ti.", "doubts": ["Some of these results are doubtful; see the notes after them."], "empty_sheet": {"cell": "W27Se54", "unstrained_lattice_constant_A": 3.299, "faces_are_alike": true, "widest_straight_channel_radius_to_the_nuclei_A": 1.98, "cell_moment_muB": {"r²SCAN+rVV10": 0.0, "HSE06+rVV10": 0.0, "rev-vdW-DF2": 0.0, "RPBE": 0.0}, "highest_filled_and_lowest_empty_level_from_the_upper_vacuum_eV": {"r²SCAN+rVV10": [-5.41, -4.29], "HSE06+rVV10": [-5.66, -4.18]}}, "free_atom_moment_muB": {"r²SCAN+rVV10": 4.0, "HSE06+rVV10": 2.0, "rev-vdW-DF2": 3.47, "RPBE": 3.67}, "outcome": "A trap lies on the path, out of which the atom has to climb about 2.3 eV in r²SCAN+rVV10, more than the barrier from above. A negative barrier means that those single points put the top's structure under the landing's, so that they show no barrier at that structure. In r²SCAN+rVV10 the cell's moment is 2 μB at the upper landing and 0 at the top, so the barrier assumes that the spin changes freely on the way. In its deepest minimum the guest has taken the site of one W, which it has pushed 1.9 Å away. That minimum still counts, as that atom keeps at least half of its bonds.", "energies": {"barrier_from_above_eV": {"r²SCAN+rVV10": 0.28, "HSE06+rVV10": 0.48, "rev-vdW-DF2": -0.16, "RPBE": 0.0}, "binding_energy_eV": {"r²SCAN+rVV10": 3.89, "HSE06+rVV10": 3.98, "rev-vdW-DF2": 4.09, "RPBE": 3.2}, "top_over_the_free_atom_eV": {"r²SCAN+rVV10": -1.6, "HSE06+rVV10": -1.38, "rev-vdW-DF2": -2.05, "RPBE": -1.26}, "top_over_the_deepest_minimum_eV": {"r²SCAN+rVV10": 2.29, "HSE06+rVV10": 2.6, "rev-vdW-DF2": 2.04, "RPBE": 1.93}, "deepest_minimum_over_the_solid_metal_eV": {"r²SCAN+rVV10": 0.99}, "top_over_the_solid_metal_eV": {"r²SCAN+rVV10": 3.28}}, "agreement": {"barrier_from_above": "The 4 functionals span 0.64 eV (229% of r²SCAN+rVV10's value), and differ in sign.", "binding_energy": "The 4 functionals span 0.89 eV (23% of r²SCAN+rVV10's value), and agree on the sign.", "top_over_the_free_atom": "The 4 functionals span 0.79 eV (49% of r²SCAN+rVV10's value), and agree on the sign."}, "landing_from_above": {"height_A": 3.04, "nearest_neighbours_A": {"Se": [2.55, 2.55, 2.55], "W": [3.01]}, "guest_hirshfeld_moment_muB": 2.15, "guest_bader_charge_e": 1.12, "largest_move_of_a_sheet_atom_A": 0.1, "cell_moment_muB": {"r²SCAN+rVV10": 2.0, "HSE06+rVV10": 2.0, "rev-vdW-DF2": 2.0, "RPBE": 2.0}, "about_the_moments": "On the finer k-mesh r²SCAN+rVV10 gives the cell 2.22 μB, so these moments, and the splitting of any levels, come partly from the coarser one.", "highest_filled_and_lowest_empty_level_from_the_upper_vacuum_eV": {"r²SCAN+rVV10": [-3.86, -3.75], "HSE06+rVV10": [-3.94, -3.64]}}, "deepest_minimum": {"height_A": -0.0, "nearest_neighbours_A": {"Se": [2.42, 2.42, 2.93, 2.94, 2.94, 2.94], "W": [2.47, 3.05, 3.05]}, "guest_hirshfeld_moment_muB": 0.0, "guest_bader_charge_e": 1.43, "sheet_bonds_opened": ["Se–W from 2.56 to 4.50 Å", "Se–W from 2.56 to 4.51 Å"], "sheet_bonds_made": ["Se–W from 4.28 to 2.61 Å", "Se–W from 4.28 to 2.61 Å"], "largest_move_of_a_sheet_atom_A": 1.86, "cell_moment_muB": {"r²SCAN+rVV10": 0.0, "HSE06+rVV10": 0.0, "rev-vdW-DF2": 0.0, "RPBE": 0.0}, "highest_filled_and_lowest_empty_level_from_the_upper_vacuum_eV": {"r²SCAN+rVV10": [-5.29, -4.28], "HSE06+rVV10": [-5.61, -4.18]}}, "top_of_the_path": {"height_A": 2.13, "nearest_neighbours_A": {"Se": [2.38, 2.43, 2.49], "W": [2.44]}, "guest_hirshfeld_moment_muB": 0.43, "guest_bader_charge_e": 1.29, "sheet_bonds_opened": ["Se–W from 2.56 to 3.68 Å", "Se–W from 2.56 to 3.10 Å"], "largest_move_of_a_sheet_atom_A": 0.75, "cell_moment_muB": {"r²SCAN+rVV10": 0.0, "HSE06+rVV10": 0.0, "rev-vdW-DF2": 0.0, "RPBE": 0.0}, "highest_filled_and_lowest_empty_level_from_the_upper_vacuum_eV": {"r²SCAN+rVV10": [-4.51, -4.1], "HSE06+rVV10": [-4.77, -3.97]}, "energy_of_bending_the_sheet_alone_eV": 3.27}, "path": {"about": "From above to below, in r²SCAN+rVV10, without the finer mesh. Energies count from the landing from above, and the images' include the smearing's entropy.", "steps": [{"minimum_eV": 0.0, "height_A": 3.04, "nearest_neighbours_A": {"Se": [2.55, 2.55, 2.55], "W": [3.01]}}, {"hop": "climbed", "top_eV": 0.4, "images_height_A": [3.04, 2.13, 1.76, 1.71, 1.43, 1.06, 1.0, 0.53, 0.0], "images_eV": [0.0, 0.4, 0.07, 0.18, -0.25, -0.52, -0.44, -1.2, -1.89], "images_cell_moment_muB": [2.0, 0.0, 0.0, 0.0, 0.0, 0.0, 0.0, 0.0, 0.0], "its_dips_relaxed": [{"minimum_eV": 0.06, "height_A": 1.77, "nearest_neighbours_A": {"W": [2.34, 3.35, 3.35], "Se": [2.41, 2.41, 2.57]}}, {"minimum_eV": -0.56, "height_A": 1.09, "nearest_neighbours_A": {"Se": [2.34, 2.54, 2.55, 2.65], "W": [2.47, 2.57, 3.0]}}]}, {"minimum_eV": -1.89, "height_A": -0.0, "nearest_neighbours_A": {"Se": [2.42, 2.42, 2.93, 2.94, 2.94, 2.94], "W": [2.47, 3.05, 3.05]}}, {"hop": "a copy of another by symmetry", "top_eV": 0.4, "images_height_A": [-0.0, -0.53, -1.0, -1.06, -1.43, -1.71, -1.76, -2.13, -3.04], "images_eV": [-1.89, -1.2, -0.44, -0.52, -0.25, 0.18, 0.07, 0.4, 0.0], "images_cell_moment_muB": [0.0, 0.0, 0.0, 0.0, 0.0, 0.0, 0.0, 0.0, 2.0], "its_dips_relaxed": [{"minimum_eV": 0.06, "height_A": -1.77, "nearest_neighbours_A": {"W": [2.34, 3.35, 3.35], "Se": [2.41, 2.41, 2.57]}}, {"minimum_eV": -0.56, "height_A": -1.09, "nearest_neighbours_A": {"Se": [2.34, 2.54, 2.55, 2.65], "W": [2.47, 2.57, 3.0]}}]}, {"minimum_eV": 0.0, "height_A": -3.04, "nearest_neighbours_A": {"Se": [2.55, 2.55, 2.55], "W": [3.01]}}], "higher_paths_tops_eV": [0.5, 0.5, 0.83]}, "structures": {"about": "Cartesian positions in Å, from r²SCAN+rVV10, of the guest and of 24 of the sheet's atoms about its way.", "cell": [[15.44, 8.914, 0.0], [-15.44, 8.914, 0.0], [0.0, 0.0, 17.0]], "empty": ["W 5.15 -0.99 0.00", "W 3.43 1.98 0.00", "Se 5.15 0.99 1.62", "Se 5.15 0.99 -1.62", "W 0.00 1.98 0.00", "Se 1.72 0.99 1.62", "Se 1.72 0.99 -1.62", "Se 0.00 3.96 1.62", "Se 0.00 3.96 -1.62", "W 0.00 -3.96 0.00", "Se 1.72 -4.95 1.62", "Se 1.72 -4.95 -1.62", "W -1.72 -0.99 0.00", "Se 0.00 -1.98 1.62", "Se 0.00 -1.98 -1.62", "W 3.43 -3.96 0.00", "W 1.72 -0.99 0.00", "Se 3.43 -1.98 1.62", "Se 3.43 -1.98 -1.62", "Se -3.43 -1.98 1.62", "Se -3.43 -1.98 -1.62", "W -3.43 1.98 0.00", "Se -1.72 0.99 1.62", "Se -1.72 0.99 -1.62"], "landing_from_above": ["Ti 1.72 -0.99 3.10", "W 5.19 -0.95 0.01", "W 3.49 2.01 0.01", "Se 5.18 1.01 1.64", "Se 5.16 1.00 -1.62", "W -0.06 2.00 0.01", "Se 1.72 1.09 1.63", "Se 1.72 0.98 -1.55", "Se -0.02 3.99 1.62", "Se -0.01 3.96 -1.62", "W 0.01 -4.02 0.01", "Se 1.72 -4.99 1.64", "Se 1.72 -4.97 -1.62", "W -1.77 -0.95 0.01", "Se -0.09 -2.03 1.63", "Se 0.01 -1.98 -1.55", "W 3.42 -4.03 0.01", "W 1.72 -0.99 0.10", "Se 3.52 -2.03 1.63", "Se 3.42 -1.98 -1.55", "Se -3.47 -1.98 1.62", "Se -3.44 -1.98 -1.62", "W -3.44 1.99 0.00", "Se -1.75 1.01 1.64", "Se -1.73 1.00 -1.62"], "deepest_minimum": ["Ti -1.19 -1.30 0.00", "W 5.22 -1.03 0.00", "W 3.45 1.94 0.00", "Se 5.16 0.95 1.63", "Se 5.16 0.95 -1.62", "W 0.09 2.01 0.00", "Se 1.76 0.96 1.62", "Se 1.76 0.96 -1.62", "Se 0.02 3.99 1.61", "Se 0.02 3.99 -1.61", "W 0.11 -4.06 0.00", "Se 1.81 -5.03 1.63", "Se 1.81 -5.03 -1.63", "W -3.33 -0.06 0.00", "Se 0.27 -2.14 1.74", "Se 0.27 -2.14 -1.74", "W 3.50 -4.00 0.00", "W 1.85 -1.03 0.00", "Se 3.54 -2.03 1.63", "Se 3.54 -2.03 -1.63", "Se -3.53 -2.04 1.61", "Se -3.53 -2.04 -1.61", "W -3.38 2.47 0.00", "Se -1.71 1.10 1.61", "Se -1.71 1.10 -1.61"], "top_of_the_path": ["Ti 1.59 -1.24 2.19", "W 5.22 -1.00 0.00", "W 3.46 2.06 -0.07", "Se 5.16 1.02 1.57", "Se 5.16 0.99 -1.66", "W -0.05 2.06 -0.01", "Se 1.73 1.17 1.59", "Se 1.68 1.22 -1.72", "Se -0.02 4.04 1.60", "Se -0.03 4.01 -1.64", "W -0.04 -4.05 0.18", "Se 1.73 -5.03 1.73", "Se 1.69 -4.93 -1.50", "W -1.79 -1.01 0.12", "Se -0.55 -2.28 2.04", "Se 0.06 -1.97 -1.36", "W 3.48 -4.06 0.10", "W 1.94 -0.71 -0.17", "Se 3.80 -2.17 1.83", "Se 3.51 -2.07 -1.56", "Se -3.58 -2.00 1.65", "Se -3.42 -1.98 -1.59", "W -3.43 1.99 0.00", "Se -1.74 1.02 1.65", "Se -1.73 0.94 -1.58"]}, "notes_on_the_results": {"doubts": ["The finer k-mesh moved r²SCAN+rVV10's barrier from 0.39 to 0.28 eV, so it probably depends on the cell's size too. On that mesh the guest leaves a band partly filled, which at this coverage costs an energy that a lone atom wouldn't pay."]}, "run_times": ["relaxation with r²SCAN+rVV10 in our DFT code (3 atoms): 8 s on 8 vCPUs (AMD EPYC).", "starting structures, relaxed by the learned potential PET-MAD-S 1.6 (81 atoms): 47 s on 4 vCPUs (AMD EPYC).", "r²SCAN+rVV10 relaxations in our DFT code, with searches for lower electronic states, 15 runs (81 to 82 atoms): 143 to 2,728 s each on 16 vCPUs (AMD EPYC, AMD EPYC 9755, Intel Xeon).", "a search for resting places and paths, by the learned potential PET-MAD-S 1.6 (82 atoms): 2,473 s on 8 vCPUs (AMD EPYC).", "r²SCAN+rVV10 climbing elastic band in our DFT code, with a search for lower electronic states at its top, 3 runs (82 atoms): 3,392 to 8,286 s each on 16 vCPUs (AMD EPYC, Intel Xeon).", "single points in our DFT code, with searches for lower electronic states, by r²SCAN+rVV10, rev-vdW-DF2, RPBE, 6 runs (1 to 82 atoms): 459 to 3,234 s each on 16 vCPUs (AMD EPYC, Intel Xeon, Intel Xeon 6975P-C).", "HSE06+rVV10 single point in our DFT code, started from r²SCAN+rVV10's, with searches for lower electronic states, 4 runs (1 to 82 atoms): 15 to 59 s each on one H100.", "single points in our DFT code, with searches for lower electronic states, by r²SCAN+rVV10 (81 atoms): 402 s on 16 vCPUs (AMD EPYC 9755).", "r²SCAN+rVV10 single points of the free atom in our DFT code, from 2 starts of its spin, with searches for lower electronic states (1 atoms): 104 s on 8 vCPUs (AMD EPYC).", "rev-vdW-DF2 single points of the free atom in our DFT code, from 2 starts of its spin, with searches for lower electronic states (1 atoms): 72 s on 8 vCPUs (AMD EPYC).", "RPBE single points of the free atom in our DFT code, from 2 starts of its spin, with searches for lower electronic states (1 atoms): 42 s on 8 vCPUs (AMD EPYC).", "HSE06+rVV10 single points of the free atom in our DFT code, from 2 starts of its spin, with searches for lower electronic states (1 atoms): 213 s on 8 vCPUs (AMD EPYC).", "HSE06+rVV10 single point in our DFT code, started from r²SCAN+rVV10's, with searches for lower electronic states (81 atoms): 45 s on one H200.", "r²SCAN+rVV10 relaxation of the solid metal in our DFT code (2 atoms): 10 s on 8 vCPUs (AMD EPYC)."]}